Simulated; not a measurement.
{"formula": "NbV2Ga", "space_group": "P4/mmm", "property": "optical response and colour of a metal", "method": {"name": "r²SCAN", "program": "dft", "known_error": "In our tests on 21 metals, its reflectance near 633 nm missed the measured one by 4 percentage points in the median, but by 19 to 28 in copper, TiN and AuAl₂, and in an earlier test by 38 in VN."}, "notes": ["The spectrum is that of independent particles, without local fields or spin–orbit coupling. The free electrons' damping isn't calculated, but taken as 0.1 eV. The transitions between bands are smeared by 0.1 eV, and their lifetimes, which would smooth peaks and dips, are left out.", "A reflectance is a flat surface's at normal incidence, and the colour is that of its mirror reflection in daylight. They and ε are means over polarisations. The film is free-standing and has that mean ε, and the sunlight is AM1.5G. The sphere is far smaller than the wavelength, and a value for a range is a mean over photon energy.", "These are the figures of the magnetic order that is given, and can change much with that order. The plasma energy and colour can be far off if the moments are false.", "The lowest plasmon is taken as the first energy at which ε₁ rises through zero with an ε₂ under 2, or under 5 if that zero is sharp. The strongest peak of energy loss can lie far higher. Over 8 eV ε₁ often grazes zero, so the plasmon can be many eV wide, and another zero could have counted. Its energy hasn't been tested against measurement.", "The remaining notes are on the crystal's structure and ground state.", "r²SCAN can give a metal moments that are too large, or that the real one lacks, and can choose the wrong order.", "r²SCAN's large moments on V made several metals' volumes over 5% too large in our tests."], "values": {"unscreened_plasma_energy_of_free_electrons_eV": 2.68, "least_unscreened_plasma_energy_over_polarisations_eV": 2.36, "polarisation_of_plasmon_and_onset": "along c", "lowest_plasmon_eV": 19.21, "interband_onset_eV": null, "reflectance_percent": {"450 nm": 54, "550 nm": 58, "633 nm": 56, "650 nm": 56}, "permittivity_at_633_nm": {"ε1": 11, "ε2": 30}, "interband_ε2": {"0.5 eV": 23, "0.75 eV": 41, "1 eV": 32, "1.25 eV": 30, "1.5 eV": 32, "2 eV": 30, "3 eV": 24, "5 eV": 9.7}, "colour_CIELAB": {"L*": 80, "a*": -1, "b*": 2, "C*": 2}, "sunlight_absorbed_by_an_opaque_piece_percent": 43, "daylight_through_a_10_nm_film_percent": 15, "width_of_hyperbolic_range_eV": 0.0, "absorption_of_a_small_sphere_in_water_um2_per_um3": {"400 to 700 nm": 9.3, "700 to 1350 nm": 3.2}, "mean_interband_ε2_from_800_to_2500_nm": 33}, "structure": {"cell": {"a": 4.257, "c": 3.351}, "sites": [["Nb", "1a", 0, 0, 0], ["V", "2e", 0, 0.5, 0.5], ["Ga", "1c", 0.5, 0.5, 0]], "relaxed_in": "r²SCAN", "starting_structure": "a calculated one from the Alexandria database"}, "ground_state": {"method": "r²SCAN", "program": "dft", "energy_above_hull_meV_per_atom": 30, "magnetic_order": "antiferromagnetic"}, "notes_on_the_results": {"notes": ["The free electrons' plasma energy is 2.68 eV (2.4 across c and 3.2 along c). The plasmon is given for light polarised along c, where the crystal conducts best. That polarisation's ε₁ first rises through zero at 0.41 eV, but with an ε₂ of 45 that is too damped to count as a plasmon. The lowest zero that is sharp, or has little loss, is the plasmon at 19.21 eV.", "Up to 8 eV, the mean ε₂ of the transitions between bands has a local peak of 41 at 0.8 eV. For light polarised along c, the ε₂ of the transitions between bands is already over 1 at 0.3 eV, the lowest energy that is looked at, so no onset is given. A clear window, in which it stays under 1 just above the plasmon, is looked for only where the plasmon lies under 5 eV.", "At 633 nm, depending on the polarisation, it reflects 55% across c and 59% along c, a contrast of 3 points by the unrounded values.", "The absorption of a small sphere of it in water has no strong, clear peak between 0.5 and 5 eV, but rises to 54 μm² per μm³ by 5 eV. The sphere's plasmon needs ε₁ near −3.5 and a small ε₂.", "From 2.08 eV to 2.68 eV, ε₁ is negative for one polarisation and positive for another, and that is the widest of several such stretches. But to count as hyperbolic it has to be larger in size than ε₂ in both, and no such range is 0.05 eV wide. Within that stretch it comes nearest at 2.24 eV, where ε is 10 + 32i across c and −2.4 + 24i along c."]}, "run_times": {"this_property": ["r²SCAN single point with independent-particle optics (8 atoms, 720 k-points, 180-point k-mesh for the optics, 121 bands, k·p interpolation between the k-points, spin-polarised): 80 s on 4 vCPUs (AMD EPYC)."]}}